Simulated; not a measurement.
{"formula": "K4Y3US8", "space_group": "R-3m", "property": "refractive index and optical absorption", "method": {"name": "r²SCAN+rVV10 by independent particles, moved to HSE06's gap, without excitons, local fields, phonons or spin–orbit coupling", "program": "dft", "known_error": "We have no test on magnets, and in our tests on 54 other crystals with direct gaps over 1.2 eV, it missed the refractive index measured below the gap by 3% on average."}, "notes": ["Spin–orbit coupling, which is left out, splits a partly filled f shell, and may change the gap and this spectrum markedly.", "The onsets share the error of HSE06's gap. We have no test on such magnets, and in our tests on four magnetic dioxides of actinides HSE06 missed the measured gap by 0.3 eV on average.", "The remaining notes are on the crystal's structure and ground state.", "A partly filled 5f shell has several states in r²SCAN, and a calculation can end in one that is up to 0.1 eV per atom above the lowest, with another gap and another ranking of the magnetic orders.", "The ground state's moments on uranium are the spins alone, without the orbital moments that spin–orbit coupling brings. The real moments on uranium, and their order, may be quite different, or they may vanish.", "r²SCAN puts the filled 5f levels of uranium too high and the empty ones too low, so the real gap may be much wider than r²SCAN's.", "r²SCAN+rVV10 can choose the wrong magnetic order, or give one to a crystal that really has none."], "caution": "Some of these results are doubtful; see the notes after them.", "values": {"refractive_index_at_long_wavelengths": 2.32, "electronic_permittivity": 5.39, "refractive_index_at_589_nm": 1.99, "refractive_index_at_589_nm_by_polarisation": {"across c": 1.95, "along c": 2.06}, "birefringence_at_long_wavelengths": 0.303, "birefringence_at_589_nm": 0.158, "abbe_number": null, "onset_of_direct_absorption_at_1_per_μm_eV": 1.08, "onset_above_band_gap_eV": 0.02, "onset_of_direct_absorption_at_10_per_μm_eV": 4.27, "direct_absorption_at_589_nm_per_μm": 4.0, "efficiency_of_an_ideal_solar_cell_0.5_μm_thick_by_direct_absorption_percent": 29.9}, "structure": {"cell": {"a": 8.119, "c": 21.81}, "sites": [["K", "3a", 0, 0, 0], ["K", "9e", 0.5, 0, 0], ["Y", "9d", 0.5, 0, 0.5], ["U", "3b", 0, 0, 0.5], ["S", "6c", 0, 0, 0.2347], ["S", "18h", 0.1637, 0.8363, 0.0979]], "relaxed_in": "r²SCAN+rVV10", "starting_structure": "a calculated one from the Alexandria database"}, "ground_state": {"method": "r²SCAN+rVV10", "program": "dft", "energy_above_hull_meV_per_atom": 6, "magnetic_order": "antiferromagnetic"}, "notes_on_the_results": {"notes": ["Every transition is moved up by 0.84 eV, which makes the least direct gap 1.07 eV, as in HSE06. That is also its band gap, to within 0.02 eV. The calculated cell, of 32 atoms, is nearly 8 copies of a smaller one, whose bands it folds together, so the least direct gap here may be an indirect gap of that smaller cell.", "The transition across r²SCAN+rVV10's least direct gap is weak: its Kane energy 2|p|²/m is 0.07 eV, as a mean over polarisations (0.10 across c and 0.02 along c). Several states lie at each end, and the Kane energy is summed over those at one end. The first transition at that point whose mean Kane energy is 1 eV or more lies 2.95 eV higher.", "The polarisations' onsets lie close together: their spread, from where one reaches 1 per μm to where all do, is 0.03 eV.", "Up to 8 eV, the mean ε₂, smoothed by 0.1 eV, has peaks of 2.7 at 1.3 eV and 6.0 at 4.9 eV.", "Light of 589 nm lies above the direct gap, so the index there is the real part of a complex one, which we haven't tested and which can change fast with the wavelength. The mean index rises by 0.1272 from 656 to 486 nm, for an Abbe number of 7.8, which doesn't count, since the crystal absorbs at or near those wavelengths.", "Sunlight (AM1.5G) offers 45.1 mA/cm² above the band gap of 1.06 eV, of which a film 500 nm thick on a mirror, with no reflection at its front, absorbs 42.2. With only the radiative loss of a perfect absorber with that gap, a film's efficiency would be 29.9%. That is as uncertain as the absorption near the edge.", "The shift exceeds the gap that it corrects, so the strength of the absorption near the edge is uncertain. Where that absorption is strong, the index is uncertain too, even at long wavelengths. In a magnet one shift for all transitions is crude, and those within an ion's own shell, which colour many such crystals, are missing. With uranium, spin–orbit coupling could lower the edge by anything from almost nothing to about 1.2 eV, and no value from this spectrum is corrected for that. If p, d or f levels of uranium form a band edge, spin–orbit coupling mixes them, which can brighten a weak or forbidden transition, though not one that parity forbids. r²SCAN+rVV10 misplaces the f levels of uranium, so the transitions from or to them are unreliable.", "The order of its spins splits polarisations that the given structure makes alike, so the spread of the onsets is unsure, and the birefringence may owe something to that order.", "The remaining notes are on the crystal's structure and ground state.", "The ground state's band edges weren't searched for again with spin–orbit coupling, so its gap with that may be too wide."]}, "run_times": {"this_property": ["HSE06 single point with band energies, 2 runs (32 atoms, 15 k-points, bands at 5 k-points, spin-polarised): 15 to 33 min each on 32 vCPUs (Intel Xeon).", "PBEsol+U single point, 2 runs (32 atoms, 3 k-points, spin-polarised): 25 s to 2.6 min each on 4 vCPUs (Intel Xeon).", "PBEsol+U search for the lowest filling of the orbitals (32 atoms, 3 k-points, spin-polarised, light settings): 6.8 min on 4 vCPUs (Intel Xeon).", "r²SCAN+rVV10 single point with independent-particle optics, with its SCF unconverged (32 atoms, 432 k-points, 203 empty bands, spin-polarised): 13 min on 32 vCPUs (AMD EPYC).", "r²SCAN+rVV10 single point with independent-particle optics, 2 runs (32 atoms, 432 k-points, spin-polarised): 22 min (1 k-point for the optics, 94 empty bands) and 66 min (203 empty bands, k·p interpolation between the k-points) on 32 vCPUs (AMD EPYC).", "Together these used 80 vCPU-hours."]}}